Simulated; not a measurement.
{"formula": "HfIrGa", "space_group": "P-62m", "property": "relaxed structure and formation energy", "method": {"name": "r²SCAN", "program": "dft", "known_error": "On alloys and other crystals with few anions or none in our tests, it missed measured formation enthalpies by 0.05 eV per atom and volumes by 1.5% on average. Its competing phases and elements may have used any of our builds. Put on one zero, their energies agreed within 0.13 meV per atom in nine of ten, but about one magnetic run in fifty ended in another state."}, "notes": ["A learned potential took the relaxation's first steps, and DFT finished it. No distortion of lower symmetry was looked for, except any that an order of spins or orbitals brings, so the crystal may be unstable against one.", "The values with spin–orbit coupling rest on a further run, with no atom moved and the spins started along c. All the others leave it out.", "The hull is built from a list of measured and predicted phases of these elements, in the same method. Most of those were relaxed by a learned potential and then loosely by DFT, which in a few left the potential's cell as it was.", "In our tests the cohesive energies of 22 transition metals missed by 0.4 eV per atom on average, and a compound carries its elements' errors in proportion.", "The states at the Fermi level are averaged over about 0.1 eV.", "A label such as Ir1 counts that element's sites, in the structure's order.", "The formation energy is relative to hcp Hf, fcc Ir and α-Ga.", "Our list of phases has no other structure of this formula, so none was compared."], "caution": "Some of these results are doubtful; see the notes after them.", "values": {"formation_energy_eV_per_atom": -0.923, "energy_above_hull_meV_per_atom": 0, "cohesive_energy_eV_per_atom": 6.37, "band_gap_eV": 0.0, "states_at_fermi_level_per_eV_per_atom": 0.31, "unenhanced_sommerfeld_coefficient_mJ_per_K2_per_mol_of_atoms": 0.73, "density_g_per_cm3": 14.64, "volume_Å3_per_atom": 16.65, "magnetic_order": "ferromagnetic", "kind_of_order_is_decided_in_this_method": false, "net_moment_μB_per_formula_unit": 0.07, "formation_energy_with_spin_orbit_eV_per_atom": -0.927, "band_gap_with_spin_orbit_eV": 0.0, "states_at_fermi_level_with_spin_orbit_per_eV_per_atom": 0.24, "dimensions_of_bonding": 3, "is_polar": false, "nearest_neighbours_Å": {"Ir–Ga": 2.6, "Hf–Ir": 2.79}, "neighbours": {"Hf": "5 Ir (4 at 2.79 and 1 at 2.84 Å), 6 Ga (2 at 2.94 and 4 at 3.00 Å) and 2 Hf at 3.19 Å", "Ir1": "6 Ga at 2.60 Å and 3 Hf at 2.84 Å", "Ir2": "3 Ga at 2.68 Å, 6 Hf at 2.79 Å and 2 Ir at 3.19 Å", "Ga": "4 Ir (2 at 2.60 and 2 at 2.68 Å), 6 Hf (2 at 2.94 and 4 at 3.00 Å) and 2 Ga at 3.19 Å"}, "lowest_mixture_of_other_formulas": [{"formula": "Hf3Ir2Ga4", "space_group": "P-6", "share_of_atoms": 0.6, "formation_energy_eV_per_atom": -0.798, "structure_is_from": "our own calculations"}, {"formula": "Ir2HfGa", "space_group": "I4/mmm", "share_of_atoms": 0.267, "formation_energy_eV_per_atom": -0.88, "structure_is_from": "OQMD"}, {"formula": "HfIr", "space_group": "Cmcm", "share_of_atoms": 0.133, "formation_energy_eV_per_atom": -1.053, "structure_is_by_analogy": true}], "energy_above_that_mixture_meV_per_atom": -69}, "structure": {"cell": {"a": 7.363, "c": 3.191}, "sites": [["Hf", "3f", 0.3854, 0, 0], ["Ir", "1a", 0, 0, 0], ["Ir", "2d", "1/3", "2/3", 0.5], ["Ga", "3g", 0.7209, 0, 0.5]], "relaxed_in": "r²SCAN", "before_relaxation": {"source": "a calculated one, made by putting other elements into a structure from the Materials Project or the Crystallography Open Database and relaxing it with the learned potential PET-OMat", "space_group": "P-62m", "cell": {"a": 7.404, "c": 3.215}, "sites": [["Hf", "3f", 0.3865, 0, 0], ["Ir", "1a", 0, 0, 0], ["Ir", "2d", "1/3", "2/3", 0.5], ["Ga", "3g", 0.7212, 0, 0.5]]}}, "notes_on_the_results": {"notes": ["The relaxed crystal is itself among the listed phases, one built by analogy with a form of HfRhGa.", "The magnetic order is undecided, since the lowest states are too close to rank with confidence. DFT often gives a metal weak moments that the real one lacks, so this one's may not be real.", "Spin–orbit coupling takes its largest spin moment from 0.20 to 0.12 μB."]}, "run_times": {"relaxation_and_ground_state": ["The learned potential PET-MAD, first guess at the structure, which DFT may not use (9 atoms): 14 s on 4 vCPUs (AMD EPYC).", "r²SCAN single point, 8 runs: from 11 s (9 atoms, 63 k-points, spin-polarised) to 1.7 min (18 atoms, 162 k-points, spin-polarised, light settings) on 4 vCPUs (AMD EPYC), summing to 5.3 min.", "r²SCAN single point, 4 runs (spin-polarised): from 36 s (18 atoms, 216 k-points, light settings) to 63 s (36 atoms, 81 k-points, light settings) on 16 vCPUs (AMD EPYC), summing to 3.5 min.", "r²SCAN relaxation (9 atoms, 300 k-points, spin-polarised, 6 steps): 25 s on 16 vCPUs (AMD EPYC).", "r²SCAN relaxation (9 atoms, 300 k-points, 5 steps): 26 s on 4 vCPUs (AMD EPYC).", "r²SCAN single point with band energies (9 atoms, 768 k-points, bands at 152 k-points, spin-polarised): 33 s on 16 vCPUs (AMD EPYC).", "r²SCAN single point with density of states (9 atoms, 144 k-points, 1,152-point k-mesh for the density of states, spin-polarised): 11 s on 16 vCPUs (AMD EPYC).", "r²SCAN+SOC single point with density of states (9 atoms, 144 k-points, 1,152-point k-mesh for the density of states): 39 s on 16 vCPUs (AMD EPYC).", "Together these used 1.8 vCPU-hours."]}}